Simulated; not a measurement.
{"formula": "Na2CaPuO4", "space_group": "P2/m", "property": "refractive index and optical absorption", "method": {"name": "r²SCAN by independent particles, moved to HSE06's gap, without excitons, local fields, phonons or spin–orbit coupling", "program": "dft", "known_error": "We have no test on magnets, and in our tests on 54 other crystals with direct gaps over 1.2 eV, it missed the refractive index measured below the gap by 3% on average."}, "notes": ["Spin–orbit coupling, which is left out, splits a partly filled f shell, and may change the gap and this spectrum markedly.", "The onsets share the error of HSE06's gap. We have no test on such magnets, and in our tests on four magnetic dioxides of actinides HSE06 missed the measured gap by 0.3 eV on average.", "The remaining notes are on the crystal's structure and ground state.", "A partly filled 5f shell has several states in r²SCAN, and a calculation can end in one that is up to 0.1 eV per atom above the lowest, with another gap and another ranking of the magnetic orders.", "r²SCAN puts the filled 5f levels of plutonium too high and the empty ones too low, so the real gap may be much wider than r²SCAN's, as it was by 1.5 to 2 eV in our tests of three dioxides.", "With spin–orbit coupling a gap in r²SCAN is usually too narrow, so it needn't be nearer the real one than the gap without.", "r²SCAN can choose the wrong magnetic order, or give one to a crystal that really has none."], "caution": "Some of these results are doubtful; see the notes after them.", "structure": {"cell": {"a": 5.8, "b": 3.467, "c": 5.891, "beta": 109.11}, "sites": [["Na", "1a", 0, 0, 0], ["Na", "1f", 0, 0.5, 0.5], ["Ca", "1e", 0.5, 0.5, 0], ["Pu", "1g", 0.5, 0, 0.5], ["O", "2m", 0.2875, 0, 0.7421], ["O", "2n", 0.2816, 0.5, 0.2735]], "relaxed_in": "r²SCAN", "starting_structure": "a calculated one from the Alexandria database"}, "values": {"refractive_index_at_long_wavelengths": 1.84, "electronic_permittivity": 3.38, "refractive_index_at_589_nm": 1.87, "refractive_index_at_589_nm_by_polarisation": {"at 39° from a": 1.76, "along b": 1.91, "at 20° from c": 1.94}, "birefringence_at_long_wavelengths": 0.16, "birefringence_at_589_nm": 0.176, "abbe_number": 33, "onset_of_direct_absorption_at_1_per_μm_eV": 3.54, "onset_above_band_gap_eV": 0.08, "onset_of_direct_absorption_at_10_per_μm_eV": 5.45, "direct_absorption_at_589_nm_per_μm": 0, "efficiency_of_an_ideal_solar_cell_0.5_μm_thick_by_direct_absorption_percent": 1.0}, "ground_state": {"method": "r²SCAN", "program": "dft", "energy_above_hull_meV_per_atom": 3, "magnetic_order": "antiferromagnetic"}, "notes_on_the_results": {"notes": ["Every transition is moved up by 2.02 eV, which makes the least direct gap 3.52 eV, as in HSE06. The band gap in HSE06 is 3.46 eV, and without phonons nothing is absorbed between the two.", "The transition across r²SCAN's least direct gap is forbidden or nearly so: its Kane energy 2|p|²/m is under 0.01 eV. No transition at that point up to 3.0 eV higher has a mean Kane energy of 1 eV.", "Some polarisation reaches 1 per μm at 3.52 eV, and at 3.61 eV all of them do, a spread of 0.08 eV. The first polarisation lies at 31° from c and the last along b, 90° apart.", "Up to 11 eV, the mean ε₂, smoothed by 0.1 eV, has 5 peaks, of which the lowest in energy and the most prominent are 0.27 at 4.0 eV, 2.0 at 5.8 eV, 3.6 at 7.4 eV and 3.3 at 9.1 eV.", "The shift exceeds the gap that it corrects, so the strength of the absorption near the edge is uncertain. Where that absorption is strong, the index is uncertain too, even at long wavelengths. In a magnet one shift for all transitions is crude, and those within an ion's own shell, which colour many such crystals, are missing. With Pu, spin–orbit coupling could lower the edge by anything from almost nothing to about 1.2 eV, and no value from this spectrum is corrected for that. If p, d or f levels of Pu form a band edge, spin–orbit coupling mixes them, which can brighten a weak or forbidden transition, though not one that parity forbids, and can shrink the spread between polarisations. r²SCAN misplaces the f levels of Pu, so the transitions from or to them are unreliable.", "The remaining notes are on the crystal's structure and ground state.", "The ground state's moments on plutonium are the spins alone, without the orbital moments that spin–orbit coupling brings. The real moments on plutonium, and their order, may be quite different, or they may vanish."]}, "run_times": {"this_property": ["HSE06 single point with band energies, 2 runs (16 atoms, 3×3×3 k-mesh, bands at 5 k-points, spin-polarised): 3.0 to 4.1 min each on 16 vCPUs (Intel Xeon).", "PBEsol+U single point, 2 runs (16 atoms, 16 k-points, spin-polarised): 8 s each on 4 vCPUs (Intel Xeon).", "PBEsol+U search for the lowest filling of the orbitals (16 atoms, 16 k-points, spin-polarised, light settings): 42 s on 4 vCPUs (Intel Xeon).", "r²SCAN single point with independent-particle optics, 2 runs (16 atoms, 192 k-points, spin-polarised): 40 s (1 k-point for the optics, 55 empty bands) and 7.8 min (83 empty bands, k·p interpolation between the k-points) on 16 vCPUs (Intel Xeon).", "Together these used 4.2 vCPU-hours."]}}